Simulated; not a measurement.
{"formula": "CsAu", "space_group": "Pm-3m", "property": "a calculation that gave no result", "of": "the paramagnet's gap, local moments and mass enhancement, from its d electrons' repulsion", "method": {"name": "DFT+DMFT, starting from the crystal as relaxed in r²SCAN", "program": "Quantum ESPRESSO 7.5", "settings": {"double_counting": "fixed", "bands": "pbesol", "kelvin": 600, "anion_u": true}, "in_general": "Dynamical mean-field theory solves open d shells' density–density repulsion by quantum Monte Carlo, without magnetic order, spin–orbit coupling or correlations between atoms. It starts from DFT, with a fixed U lowering anions' p levels. U is from linear response (±0.5 eV), and J 70% of the atom's. Gaps are mostly within 1 eV of measurement (Fe₂O₃'s is nearly doubled), γ within about threefold. Some Mott insulators stay metallic. This calculation starts from PBEsol's bands. In our tests its gaps on r²SCAN's and PBEsol's bands differed by up to about 0.8 eV, either way. On r²SCAN's its γ was lower in 9 of 10 metals, typically by 15%, and so further below measurement in 8. On r²SCAN's bands over a third of the high-spin oxides of Mn, Fe and Co didn't settle, and so got no values. On PBEsol's, the fluoride MnF₂'s gap is 2 to 4 eV too narrow. Quantum ESPRESSO gives the bands and U. TRIQS gives the orbitals and lattice sums, and w2dynamics the Monte Carlo, which TRIQS repeats. Our own scripts run the loop, fit the self-energy, and derive gaps, masses and γ."}, "notes": ["Its times may leave out other runs that it had begun."], "structure": {"cell": {"a": 4.274}, "sites": [["Cs", "1a", 0, 0, 0], ["Au", "1b", 0.5, 0.5, 0.5]], "relaxed_in": "r²SCAN", "starting_structure": "a measured one from the Crystallography Open Database"}, "notes_on_the_results": {"notes": ["In PBEsol without spin, the d shell of Au has under 0.25 states in the nearest 1.5 eV of the filled bands or of the empty ones. That is this method's cut-off, so it finds no open shell to correlate."]}, "run_times": {"this_calculation": ["Quantum ESPRESSO, PBEsol ground state with its orbital projections (2 atoms): 7 s on 16 vCPUs (Intel Xeon)."]}}